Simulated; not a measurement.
{"formula": "SnAs4Se7", "space_group": "P-3m1", "property": "relaxed structure and formation energy", "method": {"name": "r²SCAN+rVV10", "program": "dft", "known_error": "On layered crystals in our tests, it missed measured formation enthalpies by 0.08 eV per atom and volumes by 1.9% on average. Its competing phases and elements may have used any of our builds. Put on one zero, their energies agreed within 0.13 meV per atom in nine of ten, but about one magnetic run in fifty ended in another state."}, "notes": ["A learned potential took the relaxation's first steps, and DFT finished it. No distortion of lower symmetry was looked for, except any that an order of spins or orbitals brings, so the crystal may be unstable against one.", "The values with spin–orbit coupling rest on a further run, with no atom moved. All the others leave it out.", "The hull is built from a list of measured and predicted phases of these elements, in the same method. Most of those were relaxed by a learned potential and then loosely by DFT, which in a few left the potential's cell as it was.", "A label such as As1 counts that element's sites, in the structure's order.", "The formation energy is relative to grey Sn, grey As and trigonal Se.", "Our list of phases has no other structure of this formula, so none was compared."], "caution": "Some of these results are doubtful; see the notes after them.", "structure": {"cell": {"a": 3.837, "c": 22.207}, "sites": [["Sn", "1a", 0, 0, 0], ["As", "2d", "1/3", "2/3", 0.1644], ["As", "2d", "1/3", "2/3", 0.4222], ["Se", "1b", 0, 0, 0.5], ["Se", "2c", 0, 0, 0.2275], ["Se", "2d", "1/3", "2/3", 0.6422], ["Se", "2d", "1/3", "2/3", 0.9148]], "relaxed_in": "r²SCAN+rVV10", "before_relaxation": {"source": "a calculated one from the Alexandria database", "space_group": "P-3m1", "cell": {"a": 3.878, "c": 23.304}, "sites": [["Sn", "1a", 0, 0, 0], ["As", "2d", "1/3", "2/3", 0.1582], ["As", "2d", "1/3", "2/3", 0.4253], ["Se", "1b", 0, 0, 0.5], ["Se", "2c", 0, 0, 0.2187], ["Se", "2d", "1/3", "2/3", 0.6367], ["Se", "2d", "1/3", "2/3", 0.9174]]}}, "values": {"formation_energy_eV_per_atom": -0.14, "energy_above_hull_meV_per_atom": 66, "cohesive_energy_eV_per_atom": 3.02, "band_gap_eV": 0.34, "gap_is_direct": false, "least_direct_gap_eV": 0.44, "density_g_per_cm3": 5.7, "volume_Å3_per_atom": 23.6, "magnetic_order": "none", "formation_energy_with_spin_orbit_eV_per_atom": -0.137, "band_gap_with_spin_orbit_eV": 0.31, "least_direct_gap_with_spin_orbit_eV": 0.4, "dimensions_of_bonding": 2, "is_polar": false, "nearest_neighbours_Å": {"As–Se": 2.62, "Sn–Se": 2.91}, "neighbours": {"Sn": "6 Se at 2.91 Å [SnSe₆ octahedron, angles 82 to 98°]", "As1 and As2": "6 Se at 2.62 to 2.83 Å [AsSe₆ octahedron, angles 85 to 94°]", "Se1": "6 As at 2.81 Å", "Se2 and Se3": "3 As at 2.62 to 2.64 Å", "Se4": "3 As at 2.83 Å and 3 Sn at 2.91 Å"}, "shortest_distances_of_other_pairs_Å": {"Sn–Sn": 3.84}, "lowest_mixture_of_other_formulas": [{"formula": "As2Se3", "space_group": "P2_1/c", "share_of_atoms": 0.694, "formation_energy_eV_per_atom": -0.137, "structure_is_from": "the Materials Project"}, {"formula": "SnSe2", "space_group": "P-3m1", "share_of_atoms": 0.25, "formation_energy_eV_per_atom": -0.443, "structure_is_from": "the Materials Project"}, {"formula": "As", "share_of_atoms": 0.056}], "energy_above_that_mixture_meV_per_atom": 66}, "notes_on_the_results": {"notes": ["With a gap as narrow as this crystal's, r²SCAN+rVV10 can put the wrong valley lowest, as it does in Ge.", "Through its 6 Se, Sn shares edges with 6 Sn and 6 As, and corners with 6 As. Through its 6 Se, As1 shares edges with 3 Sn and 6 As, and corners with 3 Sn. Through its 6 Se, As2 shares edges with 9 As, and corners with 3 As (As–Se–As 180°).", "The strongest bonds, judged by their lengths, form layers, and the shortest contact between those is Se–Se at 3.64 Å.", "No moments survive from a start with parallel spins.", "The band gap is indirect, from a point near k = (0.05, 0.05, 0.46) to A. At their nearest, the two edges' k-points lie 0.17 Å⁻¹ apart. The least direct gap lies at A. Here k is in the reciprocal axes of the conventional cell.", "In r²SCAN+rVV10, a gap as narrow as this crystal's is often half the real one, or less."]}, "run_times": {"relaxation_and_ground_state": ["The learned potential PET-MAD, first guess at the structure, which DFT may not use (12 atoms): 9 s on 4 vCPUs (AMD EPYC).", "r²SCAN+rVV10 single point, 2 runs (12 atoms): 10 s (98 k-points) and 12 s (36 k-points, spin-polarised) on 4 vCPUs (AMD EPYC).", "r²SCAN+rVV10 relaxation, 2 runs (12 atoms): 13 s (144 k-points, 7 steps) and 13 s (200 k-points, 4 steps) on 16 vCPUs (AMD EPYC).", "r²SCAN+rVV10 single point with band energies (12 atoms, 144 k-points, bands at 61 k-points): 14 s on 16 vCPUs (AMD EPYC).", "r²SCAN+rVV10 single point with band energies, 4 runs (12 atoms, 144 k-points): from 14 s (bands at 8 k-points) to 17 s (bands at 15 k-points) on 4 vCPUs (AMD EPYC), summing to 62 s.", "r²SCAN+rVV10+SOC single point with band energies (12 atoms, 98 k-points, bands at 9 k-points): 21 s on 16 vCPUs (AMD EPYC).", "Together these used 22 vCPU-minutes."]}}